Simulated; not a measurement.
{"formula": "WO3", "space_group": "P-1", "property": "a calculation that gave no result", "of": {"calculation": "band gap's change with temperature"}, "method": {"name": "the non-adiabatic theory of Allen, Heine and Cardona, with r²SCAN's electrons and harmonic phonons from displaced atoms in a supercell", "program": "VASP 6.6.1, and our DFT code for the ground state and the response to a field"}, "notes": ["The remaining notes are on the crystal's structure and ground state.", "The gap in r²SCAN is typically 20 to 30% too narrow, by our tests."], "structure": {"cell": {"a": 7.361, "b": 7.525, "c": 7.734, "alpha": 89.02, "beta": 89.31, "gamma": 89.33}, "sites": [["W", "2i", 0.2429, 0.022, 0.284], ["W", "2i", 0.2488, 0.5244, 0.2167], ["W", "2i", 0.2514, 0.5292, 0.7192], ["W", "2i", 0.257, 0.0267, 0.7815], ["O", "2i", -0.0001, 0.9667, 0.2828], ["O", "2i", 0.0019, 0.4663, 0.7805], ["O", "2i", 0.2178, 0.5351, 0.4947], ["O", "2i", 0.2154, 0.0342, 1.0052], ["O", "2i", 0.2169, 0.2586, 0.276], ["O", "2i", 0.214, 0.7588, 0.7693], ["O", "2i", 0.2855, 0.7589, 0.2246], ["O", "2i", 0.2835, 0.2585, 0.731], ["O", "2i", 0.2823, 0.488, 0.9947], ["O", "2i", 0.2843, 0.9871, 0.5054], ["O", "2i", 0.4979, 0.4655, 0.282], ["O", "2i", 0.4996, 0.0331, 0.2153]], "relaxed_in": "r²SCAN", "starting_structure": "a measured one from the Crystallography Open Database"}, "ground_state": {"method": "r²SCAN", "program": "our DFT code", "energy_above_hull_meV_per_atom": 0, "magnetic_order": "none"}, "notes_on_the_results": {"notes": ["In r²SCAN a phonon branch is imaginary or nearly so between the wave vectors that were calculated. Either the crystal is close to a distortion or the interpolation fails, and harmonic averages can't be trusted. A second run, in a wider supercell, could outlast the 20 hours that a run is given here."]}, "run_times": {"this_calculation": ["Our DFT code, r²SCAN single point (32 atoms, 36 k-points): 11 s on 16 vCPUs (AMD EPYC).", "Our DFT code, r²SCAN DFPT permittivity and Born charges with their ground state (32 atoms, 36 k-points, further k-points of its own for the field's response): 7.0 min on 16 vCPUs (Intel Xeon).", "The learned potential PET-OMAD, relaxation, and quasi-harmonic phonons in supercells (32-atom unit cell): 9.6 min on 16 vCPUs (AMD EPYC).", "The learned potential PET-MAD, relaxation, and quasi-harmonic phonons in supercells (32-atom unit cell): 9.4 min on 16 vCPUs (AMD EPYC)."]}}